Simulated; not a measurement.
{"formula": "Mg3Ir2Si3", "space_group": "Pnma", "property": "relaxed structure and formation energy", "method": {"name": "r²SCAN", "program": "dft", "known_error": "On alloys and other crystals with few anions or none in our tests, it missed measured formation enthalpies by 0.05 eV per atom and volumes by 1.5% on average. Its competing phases and elements may have used any of our builds. Put on one zero, their energies agreed within 0.13 meV per atom in nine of ten, but about one magnetic run in fifty ended in another state."}, "notes": ["DFT took every step of the relaxation. No distortion of lower symmetry was looked for, except any that an order of spins or orbitals brings, so the crystal may be unstable against one.", "The values with spin–orbit coupling rest on a further run, with no atom moved. All the others leave it out.", "The hull is built from a list of measured and predicted phases of these elements, in the same method. Most of those were relaxed by a learned potential and then loosely by DFT, which in a few left the potential's cell as it was.", "In our tests the cohesive energies of 22 transition metals missed by 0.4 eV per atom on average, and a compound carries its elements' errors in proportion.", "The states at the Fermi level are averaged over about 0.1 eV.", "A label such as Mg1 counts that element's sites, in the structure's order.", "The formation energy is relative to hcp Mg, fcc Ir and diamond Si.", "Our list of phases has no other structure of this formula, so none was compared."], "values": {"formation_energy_eV_per_atom": -0.539, "energy_above_hull_meV_per_atom": 67, "cohesive_energy_eV_per_atom": 4.71, "band_gap_eV": 0.0, "states_at_fermi_level_per_eV_per_atom": 0.26, "unenhanced_sommerfeld_coefficient_mJ_per_K2_per_mol_of_atoms": 0.61, "density_g_per_cm3": 6.61, "volume_Å3_per_atom": 17.0, "magnetic_order": "none", "formation_energy_with_spin_orbit_eV_per_atom": -0.532, "band_gap_with_spin_orbit_eV": 0.0, "states_at_fermi_level_with_spin_orbit_per_eV_per_atom": 0.25, "dimensions_of_bonding": 3, "is_polar": false, "nearest_neighbours_Å": {"Ir–Si": 2.33, "Mg–Si": 2.71}, "neighbours": {"Mg1": "5 Si (3 at 2.76 to 2.82 and 2 at 3.19 Å), 4 Ir (2 at 2.92 and 2 at 3.03 Å) and 4 Mg (2 at 3.23 and 2 at 3.32 Å)", "Mg2": "7 Si at 2.71 to 3.28 Å, 3 Ir (1 at 2.76, 1 at 2.80 and 1 at 2.82 Å) and 2 Mg at 3.23 and 3.32 Å", "Ir": "4 Si at 2.33 to 2.41 Å and 5 Mg at 2.76 to 3.03 Å", "Si1": "2 Ir at 2.41 Å (122° apart) and 7 Mg at 2.71 to 2.88 Å", "Si2": "3 Ir (1 at 2.33, 1 at 2.35 and 1 at 2.36 Å), 3 Si (1 at 2.79 and 2 at 3.05 Å) and 6 Mg at 3.02 to 3.28 Å"}, "shortest_distances_of_other_pairs_Å": {"Ir–Ir": 3.8}, "lowest_mixture_of_other_formulas": [{"formula": "MgIrSi", "space_group": "Pnma", "share_of_atoms": 0.75, "formation_energy_eV_per_atom": -0.757, "structure_is_from": "OQMD"}, {"formula": "Mg2Si", "space_group": "Fm-3m", "share_of_atoms": 0.188, "formation_energy_eV_per_atom": -0.204, "structure_is_from": "the Materials Project"}, {"formula": "Si", "share_of_atoms": 0.062}], "energy_above_that_mixture_meV_per_atom": 67}, "structure": {"cell": {"a": 7.121, "b": 14.691, "c": 5.2}, "sites": [["Mg", "4c", 0.1747, 0.25, 0.1153], ["Mg", "8d", 0.0132, 0.1254, 0.5998], ["Ir", "8d", 0.131, 0.6065, 0.8974], ["Si", "4c", 0.3256, 0.25, 0.6139], ["Si", "8d", 0.162, 0.0331, 0.1183]], "relaxed_in": "r²SCAN", "before_relaxation": {"source": "a calculated one from the Alexandria database", "space_group": "Pnma", "cell": {"a": 7.17, "b": 14.76, "c": 5.22}, "sites": [["Mg", "4c", 0.1744, 0.25, 0.1159], ["Mg", "8d", 0.0153, 0.124, 0.6003], ["Ir", "8d", 0.1281, 0.6073, 0.8978], ["Si", "4c", 0.325, 0.25, 0.6184], ["Si", "8d", 0.1661, 0.0337, 0.1141]]}}, "notes_on_the_results": {"notes": ["Started from a learned potential's guess instead, DFT ends with 32 of the 32 atoms over 0.15 Å from the places that are given, by up to 0.31 Å for Ir, in a cell that is strained by up to 6%. That is 54 meV higher for all 32 atoms together, though on another k-mesh.", "No lower state came from starting with parallel or opposed spins."]}, "run_times": {"relaxation_and_ground_state": ["The learned potential PET-MAD, first guess at the structure, which DFT may not use (32 atoms): 17 s on 4 vCPUs (Intel Xeon).", "r²SCAN single point, 15 runs: from 11 s (32 atoms, 24 k-points, spin-polarised) to 60 s (64 atoms, 32 k-points, spin-polarised, light settings) on 16 vCPUs, summing to 7.4 min.", "r²SCAN relaxation, 3 runs (32 atoms): from 40 s (105 k-points, 8 steps) to 57 s (72 k-points, 8 steps) on 16 vCPUs (Intel Xeon), summing to 2.3 min.", "r²SCAN single point with band energies (32 atoms, 80 k-points, bands at 110 k-points): 81 s on 16 vCPUs (Intel Xeon).", "r²SCAN single point with density of states (32 atoms, 32 k-points, 256-point k-mesh for the density of states): 16 s on 16 vCPUs (AMD EPYC).", "r²SCAN+SOC single point with density of states (32 atoms, 32 k-points, 256-point k-mesh for the density of states): 51 s on 16 vCPUs (AMD EPYC).", "Together these used 3.3 vCPU-hours."]}}